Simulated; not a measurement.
{"formula": "CuMn2O4", "space_group": "Imma", "property": "band gap", "method": {"name": "HSE06, without phonons or spin–orbit coupling", "program": "dft", "known_error": "In our tests on 44 magnetic insulators of 3d metals, HSE06 missed the measured gap, mostly an edge of absorption, by 0.7 eV on average, and was usually too wide."}, "notes": ["The least direct gap is taken within one spin.", "HSE06 can hold up moments and open a false gap in a compound that is really a metal, as many with one d electron or a mixed valence are.", "Coordinates of k are in the reciprocal axes of the conventional cell.", "The remaining notes are on the crystal's structure and ground state.", "r²SCAN binds monovalent Cu in oxides too weakly against divalent Cu and the metal, by about 0.1 eV for each Cu atom in our test against measurement. So it makes Cu₂O unstable against CuO and Cu, though the real one is stable.", "r²SCAN+U can choose the wrong magnetic order, or give one to a crystal that really has none."], "caution": "The crystal's structure or ground state is in some doubt; see the notes after the results.", "structure": {"cell": {"a": 5.783, "b": 5.784, "c": 8.786}, "sites": [["Cu", "4e", 0, 0.25, 0.617], ["Mn", "4a", 0, 0, 0], ["Mn", "4c", 0.25, 0.25, 0.25], ["O", "8h", 0, 0.0263, 0.2501], ["O", "8i", 0.2261, 0.25, 0.0244]], "relaxed_in": "r²SCAN+U (U = 1.7 eV on Mn)", "starting_structure": "a calculated one from the Materials Project"}, "values": {"band_gap_eV": 0.26, "gap_type": "indirect", "valence_top_at": "Γ", "conduction_bottom_at": "zone-boundary point k = (0, 0, 1)", "least_direct_gap_eV": 0.54, "least_direct_gap_at": "zone-boundary point k = (0, 0, 1)", "sizes_of_the_largest_moments_within_atomic_spheres_μB": {"Mn": 3.43, "Cu": 0.17}}, "ground_state": {"method": "r²SCAN+U", "program": "dft", "energy_above_hull_meV_per_atom": 29, "band_gap_eV": 0.0, "magnetic_order": "ferrimagnetic", "kind_of_order_is_decided_in_this_method": false}, "notes_on_the_results": {"notes": ["Both edges belong to the majority spin.", "The remaining notes are on the crystal's structure and ground state.", "The crystal's relaxation began in space group C2/m with 14 atoms in the primitive cell, and ended within 0.03 Å of the higher symmetry of space group Imma.", "The crystal comes out as a metal with its U, which suits insulators: a U favours moments, and an order of charges or orbitals that would open a gap can be missed."]}, "run_times": {"this_property": ["HSE06 single point with band energies, 3 runs (14 atoms, 5×5×5 k-mesh, spin-polarised): from 39 s (bands at 4 k-points) to 61 s (bands at 10 k-points) on 16 vCPUs (AMD EPYC), summing to 2.6 min.", "PBEsol+U single point, 6 runs (14 atoms, 16 k-points, spin-polarised): 4 to 7 s each on 4 vCPUs (AMD EPYC), summing to 37 s.", "PBEsol+U search for the lowest filling of the orbitals (14 atoms, 16 k-points, spin-polarised, light settings): 5 s on 4 vCPUs (AMD EPYC).", "Together these used 45 vCPU-minutes."]}}